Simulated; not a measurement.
{"formula": "BaCaZnP2", "space_group": "Cmc2_1", "property": "point defect", "of": {"defect": "P vacancy", "site": ["P", "4a", 0, 0.446, 0.5078]}, "method": {"name": "r²SCAN+rVV10 supercell at one k-point, searched from several starting structures in PBEsol, corrected for its size, and set against HSE06's band edges", "program": "VASP 6.6.1, with our DFT code for the band edges and the permittivity, and pydefect 0.10.1 for the correction", "known_error": "Seven anion vacancies' levels were 0.6 eV from measured ones on average; formation energies were 0.5 eV off for Schottky and Frenkel pairs, nearly all in halides, and a like calculation of neutral oxygen vacancies was 0.8 eV off."}, "notes": ["Charges from +3 to +1 were calculated, in a supercell of 50 atoms whose images lie 10.9 Å apart. There, at one mean-value k-point, away from Γ, VASP relaxed seven defect structures with PBEsol, and then, with r²SCAN+rVV10, the best at each charge that the defect held. A relaxation stops, often at its first step in the second functional, once it is predicted to gain under 4 meV more in the first or 8 meV in the second, and that gain is counted. One that runs out of steps may have up to 50 meV left. The size correction (after Kumagai and Oba) uses a static permittivity of 15.6 to 18.4 by axis. Of two sites it is on the one that is lowest at a charge of +3, by 0.46 eV in PBEsol. Its other charges were started only there, and on another site its levels may differ."], "caution": "Some of these results are doubtful; see the notes after them.", "values": {"host_band_gap_eV": 1.19, "stable_charges": [2, 1, 0], "further_charges_may_be_stable": true, "transition_levels": [{"charges": "+2/+1", "above_valence_band_eV": 0.46, "below_conduction_band_eV": 0.73}, {"charges": "+1/0", "above_valence_band_eV": 1.18, "below_conduction_band_eV": 0.02, "kind": "shallow donor"}], "formation_energy_with_fermi_level_at_valence_band_top_eV": {"+2": -0.01, "+1": 0.45, "0": 1.63}, "formation_energy_with_fermi_level_in_mid_gap_eV": 1.05, "growth_for_these_energies": {"favours_the_defect": "most", "chemical_potentials_from_elements_at_0_K_eV": {"P": -1.85}, "in_equilibrium_with": ["solid Ba₃P₂ from the Materials Project", "solid BaZn₁₃ from the Materials Project", "solid BaCa₂P₂ (structure by analogy)"]}, "opposite_growth": {"chemical_potentials_from_elements_at_0_K_eV": {"P": -0.41}, "in_equilibrium_with": ["solid Ca₂ZnP₂ (structure by analogy)", "solid BaP₂ from the Materials Project", "solid BaZn₂P₂ (structure by analogy)"], "adds_to_formation_energy_eV": 1.45}, "unpaired_electrons": {"+2": 1, "+1": 0}, "capture_of_a_carrier": {"charge_before": 2, "captures": "electron", "zero_phonon_line_eV": 0.73, "relaxation_energy_eV": 0.3, "mean_phonon_energy_meV": 20, "huang_rhys_factor": 14.9, "classical_barrier_to_nonradiative_capture_eV": 0.16, "emission_peak_if_radiative_eV": 0.43, "emission_width_at_300_K_eV": 0.3}}, "structure": {"cell": {"a": 4.205, "b": 16.826, "c": 6.932}, "sites": [["Ba", "4a", 0, 0.2021, 0], ["Ca", "4a", 0, 0.0251, 0.2988], ["Zn", "4a", 0, 0.4114, 0.1404], ["P", "4a", 0, 0.1563, 0.5543], ["P", "4a", 0, 0.446, 0.5078]], "relaxed_in": "r²SCAN+rVV10", "starting_structure": "a calculated one from the Open Quantum Materials Database"}, "ground_state": {"method": "r²SCAN+rVV10", "program": "our DFT code", "energy_above_hull_meV_per_atom": 0, "magnetic_order": "none"}, "notes_on_the_results": {"notes": ["Aligned by the mean electrostatic potential, HSE06's valence-band top lies 0.23 eV below r²SCAN+rVV10's, and its conduction-band bottom 0.15 eV above r²SCAN+rVV10's, whose gap is 0.82 eV with the supercell's settings. Unless it is said below, a deep level stays put while those edges move, so its depth changes by that edge's shift.", "The level (+1/0) is shallow: no supercell had that charge, and a hydrogen-like model with a calculated band mass of 0.34 free-electron masses binds it by roughly 0.016 eV.", "At a charge of +2, with one unpaired electron, its 2 nearest Zn (at first 2.57 to 2.61 Å away) move about 0.35 Å outwards, and its 4 nearest Ca (at first 2.88 to 2.95 Å away) move about 0.05 Å outwards. At a charge of +1, its 2 nearest Zn (at first 2.57 to 2.61 Å away) move by up to 0.3 Å outwards and 0.1 Å inwards, and its 4 nearest Ca (at first 2.88 to 2.95 Å away) move by under 0.05 Å on average.", "At a charge of +2 the defect can capture an electron from the conduction-band bottom, which frees 0.73 eV. The atoms then move, by 3.4 amu^½ Å in mass-weighted distance, and give 0.30 eV to phonons, so the emission peaks at 0.43 eV. Of that relaxation, 0.10 eV is the correction for the cell's size, mostly for the ions' polarisation beyond it. The motion and its forces are only those within the cell. By the forces that set off that motion, the phonons' mean energy is 20 meV, and so the Huang–Rhys factor is 15. That makes the band 0.18 eV wide at half its height in the cold, and 0.30 eV at 300 K. The two states' parabolas cross 0.16 eV up, which is the classical barrier to capture without light. Any error in HSE06's gap passes into these energies. Stiff modes rule the phonons' mean energy, so the Huang–Rhys factor is a lower bound. In our tests in GaN, this method's emission peaks were 0.15 to 0.9 eV too low.", "No run was made at a charge of 0, so a deeper state there isn't ruled out. No run was made at a negative charge, since the search stops where PBEsol shows no level of the defect's own for more electrons, so such a state isn't ruled out.", "These numbers aren't settled, and are only for information. With the Fermi level at the valence-band top, the formation energy came out at 0.52 eV at a charge of +3.", "With the Fermi level less than 0.01 eV above the valence-band top its energy is below zero, so it would form until it had pushed the Fermi level back.", "The remaining notes are on the crystal's structure and ground state.", "At its size, the gap in r²SCAN+rVV10 is typically 20 to 40% too narrow, by our tests, and can be under half the real one."]}, "run_times": {"this_property": ["Our DFT code, r²SCAN single point, 2 runs (10 atoms): 11 s (48 k-points) and 21 s (162 k-points) on 4 vCPUs (AMD EPYC).", "Our DFT code, r²SCAN single point with band energies (10 atoms, 135 k-points, bands at 99 k-points): 15 s on 16 vCPUs (AMD EPYC).", "Our DFT code, r²SCAN single point with band energies (10 atoms, 135 k-points, bands at 8 k-points): 18 s on 4 vCPUs (AMD EPYC).", "Our DFT code, HSE06 single point (10 atoms, 80 k-points): 99 s on 16 vCPUs (AMD EPYC).", "Our DFT code, r²SCAN single point with band energies (10 atoms, 135 k-points, bands at 4 k-points): 17 s on 4 vCPUs (AMD EPYC).", "Our DFT code, r²SCAN DFPT Γ-point phonons, permittivity and Born charges with their ground state (10 atoms, 135 k-points, further k-points of its own for the field's response): 72 s on 16 vCPUs (AMD EPYC).", "pydefect, finite-size charge corrections, 12 runs: 2 to 3 s each on 4 vCPUs, summing to 26 s.", "Its runs, timed or not, include those on the perfect crystal, and any on an element, but not those behind its hull of competing phases."]}}